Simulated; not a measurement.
{"formula": "C7H4OCl2", "space_group": "P2_1", "property": "electric field gradients and quadrupole couplings", "method": {"name": "r²SCAN+rVV10", "program": "dft", "known_error": "In our tests on 74 crystals, 83 quadrupole couplings of various elements lay typically 10% from the measured ones, and within 25% four times in five, though small ones can be far off."}, "notes": ["The gradients are for atoms at rest. Vzz is the tensor's principal value of largest size. A coupling is the size of eQVzz/h, for the isotope's tabulated quadrupole moment Q (Stone, IAEA, INDC(NDS)-0833, 2021). A site's number counts its element's sites in the structure's order.", "Our tests had no ²H. Where water or a CH₃, NH₃ or NH₄ group turns, a measured coupling is an average, and can be far smaller.", "The remaining notes are on the crystal's structure and ground state.", "In a crystal of molecules, the gap in r²SCAN+rVV10 was typically 35 to 45% narrower than by G₀W₀ in our tests."], "values": {"sites": {"C1": {"Vzz_1e21_V_per_m2": 5.08, "asymmetry": 0.16}, "C2": {"Vzz_1e21_V_per_m2": 2.88, "asymmetry": 0.25}, "C3": {"Vzz_1e21_V_per_m2": 2.36, "asymmetry": 0.28}, "C4": {"Vzz_1e21_V_per_m2": -2.83, "asymmetry": 0.67}, "C5": {"Vzz_1e21_V_per_m2": 3.34, "asymmetry": 0.02}, "C6": {"Vzz_1e21_V_per_m2": -3.25, "asymmetry": 0.65}, "C7": {"Vzz_1e21_V_per_m2": 2.87, "asymmetry": 0.42}, "H1": {"Vzz_1e21_V_per_m2": 2.84, "asymmetry": 0.05, "isotope": "2H", "quadrupole_coupling_size_MHz": 0.196, "highest_NQR_line_MHz": 0.149}, "H2": {"Vzz_1e21_V_per_m2": 2.45, "asymmetry": 0.04, "isotope": "2H", "quadrupole_coupling_size_MHz": 0.169, "highest_NQR_line_MHz": 0.128}, "H3": {"Vzz_1e21_V_per_m2": 2.8, "asymmetry": 0.06, "isotope": "2H", "quadrupole_coupling_size_MHz": 0.193, "highest_NQR_line_MHz": 0.148}, "H4": {"Vzz_1e21_V_per_m2": 2.77, "asymmetry": 0.07, "isotope": "2H", "quadrupole_coupling_size_MHz": 0.191, "highest_NQR_line_MHz": 0.147}, "O": {"Vzz_1e21_V_per_m2": -17.7, "asymmetry": 0.35, "isotope": "17O", "quadrupole_coupling_size_MHz": 11.0, "highest_NQR_line_MHz": 3.22}, "Cl1": {"Vzz_1e21_V_per_m2": 36.6, "asymmetry": 0.14, "Vzz_axis": "towards a neighbouring C", "isotope": "35Cl", "quadrupole_coupling_size_MHz": 72.4, "highest_NQR_line_MHz": 36.3}, "Cl2": {"Vzz_1e21_V_per_m2": 35.4, "asymmetry": 0.16, "Vzz_axis": "towards a neighbouring C", "isotope": "35Cl", "quadrupole_coupling_size_MHz": 69.9, "highest_NQR_line_MHz": 35.1}}}, "structure": {"cell": {"a": 3.729, "b": 14.838, "c": 6.103, "beta": 92.79}, "sites": [["C", "2a", 0.0373, 0, 0.3896], ["C", "2a", 0.1154, 0.8383, 0.2999], ["C", "2a", 0.1552, 0.9289, 0.2431], ["C", "2a", 0.2208, 0.7715, 0.1587], ["C", "2a", 0.3012, 0.9523, 0.0448], ["C", "2a", 0.363, 0.7958, 0.9583], ["C", "2a", 0.4032, 0.8858, 0.9015], ["H", "2a", 0.0001, 0.8207, 0.4538], ["H", "2a", 0.0946, 0.0697, 0.336], ["H", "2a", 0.3318, 0.0228, 1.0012], ["H", "2a", 0.5193, 0.903, 0.7479], ["O", "2a", 0.1175, 0.4865, 0.4425], ["Cl", "2a", 0.1752, 0.66, 0.2313], ["Cl", "2a", 0.4925, 0.7145, 0.7767]], "relaxed_in": "r²SCAN+rVV10", "starting_structure": "a measured one from the Crystallography Open Database"}, "ground_state": {"method": "r²SCAN+rVV10", "program": "dft", "energy_above_hull_meV_per_atom": 280, "magnetic_order": "none"}, "notes_on_the_results": {"notes": ["By Löwdin's projections, Cl1's p orbital along the axis of Vzz holds 1.24 electrons, and the two across it 1.93 each on average; Cl2's p orbital along the axis of Vzz holds 1.27 electrons, and the two across it 1.93 each on average. These counts move charge from anions to cations, so they compare only between sites with like neighbours, and to about 0.03 electron. In our tests such counts followed large changes of a gradient, but not always those of about 10%."]}, "run_times": {"this_property": ["r²SCAN+rVV10 single point with electric field gradients (28 atoms, 120 k-points): 10 s on 16 vCPUs (AMD EPYC).", "r²SCAN+rVV10 single point (28 atoms, 120 k-points): 31 s on 16 vCPUs (Intel Xeon).", "Together these used 11 vCPU-minutes."]}}